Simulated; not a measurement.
{"property": "capture of carriers at a defect's level", "host": "4H-SiC", "formula": "SiC", "space_group": "P6_3mc", "defect": "N on a site of C next to an interstitial H", "symbol": "N_C–H_i", "level": "(+2/+1)", "lies_on": "the quasi-cubic site of C", "method": "Every value is calculated by DFT, and not measured, in our plane-wave PAW DFT code. Each is under its method's name: the screened hybrid HSE06; DD-r²SCAN, which is r²SCAN with a share of 1/ε∞ = 0.151 of unscreened exact exchange; the middle-range hybrid HISS; or plain r²SCAN, whose gap is too narrow. The cell has 160 sites, on r²SCAN's lattice, with a shifted 2×2×2 k-mesh and smooth cutoffs centred on 480 eV (HSE06 and HISS) and 510 eV (DD-r²SCAN and r²SCAN). Each charge's start came from a search of many sites, shapes and spins in r²SCAN and HSE06, on an earlier build. HSE06 relaxed those starts. To find two states that a downhill path joins, one charge's structure is then given the other charge and relaxed. Each method relaxed both states at those spins, and followed each along the line through the minima, with closed shells kept unpolarised. Lower electronic states were searched for at both minima's structures, and not at the other points. The points take a looser SCF tolerance than the default, which moved a test's energy by under 0.2 meV. Where the carrier leaves its orbital on the defect, the difference of the two curves is extended as a straight line. Levels have Kumagai and Oba's correction (Phys. Rev. B 89, 195205), and count from that method's own band edges. The ions beyond the cell are added, as a second vibration that a point charge displaces, to the relaxation energies, Huang–Rhys factors, light, barriers and cross-sections. Cross-sections follow Alkauskas, Yan and Van de Walle (Phys. Rev. B 90, 075202), on each method's anharmonic curves. All take HSE06's electron–phonon coupling with the bands within 26 meV of the edge, uncorrected for the cell's charge, and a point charge's Sommerfeld factor at HSE06's harmonic mean mass. That analysis is by our own code. There is no spin–orbit coupling, dispersion term, vibrational entropy or narrowing of the gap by vibrations.", "lab_check": {"result": "This kind missed most of the marks that were set before it was compared with measurements. Only its levels passed. The figures are HSE06's, mostly for Si, Ge and GaN, and no gate oxide or silicon nitride was checked.", "levels": "Passed in HSE06 and DD-r²SCAN, and missed in the other two. 55 of 57 were found, and missed by 0.13 eV on average (10% of the gap), and by up to 0.67. DD-r²SCAN's missed by 0.13, HISS's by 0.18 and r²SCAN's by 0.28. Differences within a host missed by 0.14 eV, which is 90% of their mean size, though those over 0.2 eV had the right sign in 93% of pairs. The only three in oxides (Ga₂O₃ and ZnO) were all about 0.4 eV too shallow (34 to 71% of their depth). HSE06's gaps of GaN and AlN are 8% too narrow, and the other hybrids' 5 to 16% too wide. Oxides' gaps may be further off.", "relaxation_energies": "Missed. 20 were too large by 0.17 eV on average (53% of the measured mean), as an offset and not a factor, and the other hybrids' were larger still. In GaN about 0.07 eV of that comes from how the measured ones are defined. Changes within a host were good to 28%, and those over 0.1 eV had the right sign in 96% of pairs. Ten phonon energies were 37% too low, largely as they leave out the ions beyond the cell.", "light": "Missed. All 16 energies were too low, by 0.45 eV on average (17%; DD-r²SCAN's missed by 12% and HISS's by 11%) and by up to 1.3 in ZnO, though changes over 0.2 eV within a host all had the right sign. Ten widths in GaN were within 11% on average, but their order was unreliable.", "cross_sections": "Missed badly. 30 of 44 got a value. The 16 that release under three times their relaxation energy were off by a median factor of 10, and by up to 10⁵. The other 14 were off by a median factor of about 6,000, and by up to 10¹⁰ or more, nearly all too low, as were all 7 at attractive centres.", "barriers": "Missed. The cross-sections' own had a value for only 11, which missed by 0.02 eV on average, or as much as their size. Of the 16 classical barriers on the curves, 8 were under 0.1 eV, and the rest were 0.12 to 2.3 eV. So a high barrier or a small cross-section here doesn't show that the real capture is slow."}, "known_error": "A random sample, of 69 levels of 25 defects, was repeated in HSE06 in a cell about twice as large, at one k-point. In gaps over 2 eV the levels moved by 0.3% of the gap on average, the relaxation energies by 1.5% of their mean and the barriers by 5% of theirs. In narrower gaps those were 1.3%, 7% and 27%, the last mostly in a few cases. Cross-sections typically moved under twofold, but at worst by over 10⁵ (in Ge). By the later, fuller set of those repeats, about one in nine distances between the minima, and one in seven Huang–Rhys factors, moved by 10% or more. Searching 26 crossings in all coordinates changed their barriers by about 20% of their mean, and lowered 5 by over 0.1 eV. In a small cell, VASP's HSE06 repeated 172 sums of the two relaxation energies to 0.3% of their mean in the wider gaps, and to 0.5% in the narrower. In one more it ended in another electronic state, and was 55% higher. A barrier that rests on an extended curve is rough. Searching 61 defects again, with three times the random moves, found a lower state at 7 of their 183 stable charges (4%).", "definitions": "Q is the mass-weighted distance along the straight line from the higher charge's minimum (x = 0) to the lower's (x = 1). A charge's relaxation energy is its energy at the other's structure above its own minimum. Its phonon energy is from the cell's curvature along Q about that minimum, and its Huang–Rhys factor counts the phonons in its relaxation. A barrier on the curves is the least classical energy at which the two states meet, with the carrier at its band's edge. Tunnelling or a crossing off the line can make a real activation energy far lower, and a repulsive centre's field adds to it. Marcus's is (released − λ)²/4λ, for the mean relaxation energy λ, where the two are within twofold. A capture is inverted if it releases more than the final charge's relaxation energy. Light's energies are vertical ones, between the level and that band's edge. They're given where they lie in the gap and both charges keep the carrier on the defect, and don't show that it glows. A width is at half height, for a Gaussian. It takes one vibration along the line for all those in the cell, and so is narrower than they would give wherever soft and stiff ones both take part. A cross-section is for direct capture by many phonons alone, into one final structure, and is the coefficient over √(3kT/m), with the density-of-states mass. It leaves out capture through excited or hydrogen-like states, other vibrations, Auger capture and light, so a real one can be far larger. The carrier is taken to be in its band, though many oxides trap holes by themselves. A host's atom between the sites, with an empty site beside it, has sometimes just swung aside by about 1 Å, with its bonds whole. A small v is a vacancy.", "notes_with_values_in_HSE06_unless_they_name_another_method": ["Some of these results are doubtful; see the notes after them."], "band_gap_eV": {"HSE06": 3.14, "DD-r²SCAN": 3.5, "HISS": 3.68, "r²SCAN": 2.61}, "level_above_valence_band_eV": {"HSE06": 1.95, "DD-r²SCAN": 2.05, "HISS": 2.34, "r²SCAN": 1.48}, "distance_between_the_minima_u½Å": {"HSE06": 1.69, "DD-r²SCAN": 1.74, "HISS": 1.73, "r²SCAN": 1.77}, "longest_move_of_an_atom_Å": {"HSE06": 1.17, "DD-r²SCAN": 1.23, "HISS": 1.22, "r²SCAN": 1.26}, "part_of_each_relaxation_energy_from_ions_beyond_the_cell_eV": 0.09, "states": [{"charge": 2, "net_spin_μB": 0, "structure_in_HSE06": "One H lies between the sites, with 1 C at 1.11 Å. One N lies on a 4-fold site of C, with 4 Si at 1.90 to 1.92 Å. Those two atoms are 3.40 Å apart.", "relaxation_energy_eV": {"HSE06": 2.66, "DD-r²SCAN": 2.74, "HISS": 3.05, "r²SCAN": 2.34}, "phonon_energy_meV": {"HSE06": 155, "DD-r²SCAN": 149, "HISS": 147, "r²SCAN": 146}, "Huang_Rhys_factor": {"HSE06": 17.0, "DD-r²SCAN": 19.0, "HISS": 21.0, "r²SCAN": 16.0}}, {"charge": 1, "net_spin_μB": 1, "structure_in_HSE06": "One H lies between the sites, with 3 Si at 1.92 to 1.99 Å, 3 C at 2.07 to 2.12 Å and 1 N at 2.30 Å. One N lies on a 4-fold site of C, with 4 Si at 1.89 to 1.92 Å and 1 H at 2.30 Å. Those two atoms are 2.30 Å apart.", "relaxation_is_a_rough_one_from_an_extended_curve_in": "HSE06, DD-r²SCAN, HISS and r²SCAN", "relaxation_energy_eV": {"HSE06": 1.41, "DD-r²SCAN": 1.63, "HISS": 1.64, "r²SCAN": 1.74}, "phonon_energy_meV": {"HSE06": 83, "DD-r²SCAN": 83, "HISS": 86, "r²SCAN": 82}, "Huang_Rhys_factor": {"HSE06": 17.0, "DD-r²SCAN": 19.0, "HISS": 19.0, "r²SCAN": 21.0}}], "electron_capture": {"reaction": "N_C–H_i(+2) + e⁻ → N_C–H_i(+1)", "centre": "attractive", "energy_released_eV": {"HSE06": 1.2, "DD-r²SCAN": 1.45, "HISS": 1.34, "r²SCAN": 1.13}, "barrier_rests_on_an_extended_curve_in": "HSE06, DD-r²SCAN, HISS and r²SCAN", "barrier_on_the_curves_eV": {"HSE06": 0.02, "DD-r²SCAN": 0.01, "HISS": 0.04, "r²SCAN": "0.0 to 0.1, by where the extension begins"}, "Marcus's_barrier_eV": {"HSE06": 0.09, "DD-r²SCAN": 0.06, "HISS": 0.11, "r²SCAN": 0.1}, "no_cross_section": "No usable electron–phonon coupling was obtained."}, "hole_capture": {"reaction": "N_C–H_i(+1) + h⁺ → N_C–H_i(+2)", "centre": "repulsive", "energy_released_eV": {"HSE06": 1.95, "DD-r²SCAN": 2.05, "HISS": 2.34, "r²SCAN": 1.48}, "Marcus's_barrier_eV": {"HSE06": 0.0, "DD-r²SCAN": 0.0, "HISS": 0.0, "r²SCAN": 0.04}, "direct_multiphonon_cross_section_at_300_K_cm²": {"HSE06": 1.2e-19, "DD-r²SCAN": 1.1e-19, "HISS": 1.6e-19, "r²SCAN": 3.1e-21}, "its_range_among_the_hybrids_in_decades": 0.2, "in_HSE06": {"coupling_eV_per_u½Å": 0.068, "coupling_taken_at": "N_C–H_i(+1)", "Sommerfeld_factor_at_300_K": 0.0028, "coefficient_at_300_K_cm³_per_s": 1.1e-12, "cross_section_cm²": {"150 K": 1.4e-20, "450 K": 5.1e-19}, "its_activation_energy_near_300_K_eV": 0.09}}, "agreement_between_methods": {"the_level_lies": {"in the gap's upper half": "HSE06, DD-r²SCAN, HISS and r²SCAN"}, "the_lower_barrier_on_the_curves_is": {"the electron's": "HSE06, DD-r²SCAN and HISS"}, "the_electron's_capture_is": {"not inverted": "HSE06, DD-r²SCAN, HISS and r²SCAN"}, "the_hole's_capture_is": {"not inverted": "HSE06, DD-r²SCAN, HISS and r²SCAN"}, "range_of_λ_among_the_hybrids_as_percent_of_its_mean": 14}, "atoms_in_HSE06": {"orbital_that_takes_the_carrier": "By Löwdin's projections at x = 0.5 and one k-point, which can make like atoms differ, it has 36% on H1 (mostly s), 9% on C1 (mostly p) and 8% on Si8 (mostly p), and 4% on the half of the atoms that is furthest from the defect.", "bonds_and_near_distances_that_change_most_Å_from_+2_to_+1": ["C1–H1 1.112 → 2.121", "C1–Si1 2.003 → 1.887", "Si2–C1 2.003 → 1.887", "C1–Si8 1.965 → 1.889", "Si2–C5 1.834 → 1.878", "Si1–C4 1.835 → 1.879"], "columns": "atom | place at x = 0, in Å from the defect's middle | move to x = 1, in Å | moments at x = 0 and 1, in μB | Bader charges likewise", "nearest_atoms": ["H1 | -1.04 0.60 1.20 | 0.57 -0.33 -0.97 | 0.00 0.26 | 0.11 -0.16", "N1 | 1.04 -0.60 -1.20 | 0.03 -0.02 -0.03 | 0.00 0.03 | -2.36 -2.36", "C1 | -2.00 1.15 1.27 | -0.04 0.02 0.05 | 0.00 0.04 | -2.34 -2.82", "Si1 | -0.43 2.17 1.99 | -0.07 -0.10 -0.04 | 0.00 0.01 | 2.85 2.86", "Si2 | -2.10 -0.72 1.99 | 0.05 0.11 -0.04 | 0.00 0.01 | 2.85 2.86", "Si3 | -0.52 -1.50 -0.58 | 0.01 0.03 0.01 | 0.00 0.07 | 2.88 2.86", "Si4 | 1.04 1.20 -0.58 | -0.02 -0.02 0.01 | 0.00 0.07 | 2.88 2.86", "Si5 | 2.60 -1.50 -0.57 | 0.01 0.00 -0.01 | 0.00 0.00 | 2.89 2.89", "Si6 | 1.04 -0.60 -3.12 | 0.01 0.00 0.00 | 0.00 0.00 | 2.89 2.90", "C2 | 1.03 1.17 1.31 | 0.02 -0.01 0.01 | 0.00 0.06 | -2.83 -2.80", "C3 | -0.50 -1.49 1.31 | 0.01 -0.01 0.01 | 0.00 0.06 | -2.83 -2.80", "Si7 | -2.06 1.19 -0.65 | 0.02 -0.01 0.07 | 0.00 0.05 | 2.86 2.84", "Si8 | -3.59 2.07 1.97 | 0.01 0.00 -0.03 | 0.00 0.01 | 2.87 2.86", "C4 | -0.49 3.88 1.31 | -0.01 -0.04 0.01 | 0.00 0.00 | -2.86 -2.85", "C5 | -3.60 -1.52 1.31 | 0.03 0.02 0.01 | 0.00 0.00 | -2.86 -2.85"]}, "curves_in_HSE06": {"columns": "x | Q in u½Å | the cell's energy in eV above its own minimum, of N_C–H_i(+2) | of N_C–H_i(+1). Brackets mark a point that the curve leaves out, as one charge's electrons are changing their state there or before it, and a dash one that wasn't obtained.", "points": ["-0.66 | -1.11 | 1.745 | (2.565)", "-0.40 | -0.68 | 1.269 | (2.110)", "-0.25 | -0.43 | 0.581 | (1.430)", "-0.13 | -0.22 | 0.163 | (1.015)", "0.00 | 0.00 | 0.000 | (0.848)", "0.10 | 0.17 | 0.085 | (0.900)", "0.20 | 0.34 | 0.309 | 0.900", "0.30 | 0.51 | 0.624 | 0.780", "0.40 | 0.68 | 0.982 | 0.623", "0.50 | 0.84 | 1.343 | 0.460", "0.60 | 1.01 | 1.679 | 0.309", "0.70 | 1.18 | 1.970 | 0.182", "0.80 | 1.35 | 2.212 | 0.085", "0.90 | 1.52 | 2.407 | 0.022", "1.00 | 1.69 | 2.569 | 0.000", "1.25 | 2.12 | 2.955 | 0.173", "1.47 | 2.48 | 3.411 | 0.614", "1.70 | 2.86 | (4.028) | 1.367", "1.95 | 3.30 | (4.416) | 2.433"]}, "host_crystal": {"primitive_cell_Å": ["3.0779 0.0000 0.0000", "-1.5390 2.6655 0.0000", "0.0000 0.0000 10.0772"], "supercell_matrix": [[0, 4, 0], [2, -1, -1], [-5, -2, 0]], "nearest_image_Å": 12.3, "means_over_directions_in_r²SCAN": {"optical_permittivity": 6.64, "static_permittivity": 10.0, "mean_longitudinal_optical_phonon_meV": 121}, "masses_of_one_band_and_valley_in_HSE06": {"electron": {"density_of_states": 0.35, "harmonic_mean": 0.34}, "hole": {"density_of_states": 1.6, "harmonic_mean": 0.68}}}, "notes_on_the_results": {"notes_with_values_in_HSE06_unless_they_name_another_method": ["At the other charge's structure N_C–H_i(+2) has a lower electronic state than the one whose values are given: by 0.06 eV in HSE06 (net spin 0.5 μB), 0.14 eV in DD-r²SCAN (net spin 0.5 μB) and 0.20 eV in r²SCAN (net spin 1.2 μB).", "In N_C–H_i(+2) the parts have moved apart.", "N_C–H_i(+1) is never the lowest charge (a negative U), by at least 0.71 eV: +2 and 0 are equal at 1.19 eV from the valence band's edge.", "In the search for starts this pair at +2 lay above its separated parts at every Fermi level, so there it isn't bound, and would last only while they can't move.", "In HSE06, DD-r²SCAN, HISS and r²SCAN an atom moves by over 0.6 Å, so one straight vibration describes the change only roughly.", "In r²SCAN the curves leave out one or more points at or between the minima, from where the energy or slope breaks from their trend, so barriers beyond that are less sure."]}, "run_times": ["HSE06 relaxation and search for lower electronic states in our DFT code, 3 runs (161 atoms): 22 to 25 s each on one H200.", "HSE06 in our DFT code: both charges' relaxations, the points of both curves, and the searches for lower electronic states (161 atoms): 282 s on one H100.", "HSE06 relaxation of the perfect supercell, and band edges in the primitive cell, in our DFT code (160 atoms): 14 s on one H200.", "HSE06 electron–phonon couplings with the band edges in our DFT code (161 atoms): 95 s on one H100.", "DD-r²SCAN in our DFT code: both charges' relaxations, the points of both curves, and the searches for lower electronic states (161 atoms): 492 s on one H100.", "DD-r²SCAN relaxation of the perfect supercell, and band edges in the primitive cell, in our DFT code (160 atoms): 15 s on one H200.", "HISS in our DFT code: both charges' relaxations, the points of both curves, and the searches for lower electronic states (161 atoms): 341 s on one H100.", "HISS relaxation of the perfect supercell, and band edges in the primitive cell, in our DFT code (160 atoms): 38 s on one H200.", "r²SCAN in our DFT code: both charges' relaxations, the points of both curves, and the searches for lower electronic states (161 atoms): 1,483 s on 32 vCPUs (AMD EPYC).", "r²SCAN relaxation of the perfect supercell, and band edges in the primitive cell, in our DFT code (160 atoms): 17 s on 32 vCPUs (AMD EPYC)."]}